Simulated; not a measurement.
{"material": "NiIn with Ag on 1 of 12 Ni sites", "family": "alloyed compounds of solder joints and wire bonds", "design": {"compound": "NiIn", "pad_additive": "Ag", "pad_percent": 10, "solder_additive": "none", "solder_percent": 20}, "formula": "Ni11AgIn12", "started_from": "a structure of the plain compound from a list of calculated crystals, which a learned potential may have relaxed", "space_group_of_that_start": "P6/mmm", "method": "r²SCAN, at 0 K, with the cell and atoms relaxed and without spin–orbit coupling", "check_against_measurements": {"summary": "For plain compounds the change of volume passed its check against diffraction, where differences between two missed by 1.6 percentage points (root mean square, 106 crystals), or 2.1 for those of Fe and Co (19). So did an additive's effect on it in alloys without Fe or Co, missing by 0.8 in 10 series. The heat was compared with calorimetry on 52 crystals, and on 11 additions, whose effects it missed by 3.7 kJ for each mole of atoms, against a bar of 2.5, and the energy above rivals is unchecked.", "properties": {"change of volume": {"bar": "missed, with an error in an additive's effect of 1.01 percentage points in alloys with Fe or Co, the only ones that missed, against a bar of 1 and 1.7 for predicting no change", "least_change_taken_as_resolved": "2.2 percentage points"}, "heat of reaction": {"bar": "missed, with an error in a change of 11 kJ for each mole of atoms, against a bar of 8 and 27 for predicting no change", "least_change_taken_as_resolved": "11.1 kJ/mol of atoms"}}}, "warnings": "The compound is in the lowest of the ordered structures that were tried, which isn't always the one that is known, and it may form only when hot or under pressure. Most measured compounds of Cu, Ni, Fe and Co give out more heat than is calculated, so a positive heat needn't mean that one doesn't form. The rivals are the elements and a list of binary compounds, calculated in the same way, with no solid solutions or ternary compounds. Phonons aren't tested.", "volume_change_on_forming_from_the_solid_elements_percent": -6.54, "heat_of_formation_kJ_per_mole_of_atoms": -18.57, "energy_above_its_rivals_kJ_per_mole_of_atoms": 2.01, "rivals_lowest_mixture_by_shares_of_the_atoms": {"Ag": 0.042, "Ni2In3": 0.208, "NiIn": 0.75}, "largest_move_of_an_atom_on_relaxing_angstrom": 0.12, "largest_strain_of_the_cells_shape_percent": 0.7, "passes_the_test_of_stability": true, "test_of_stability": "On relaxing, no atom moves by over 0.6 Å and the cell's shape strains by at most 12%. The crystal also lies at most 5 kJ for each mole of atoms above its rivals, or, if the compound without additives already lies above its own rivals, at most 5 kJ more than that.", "volume_cubic_angstrom_per_atom": 17.455, "density_g_per_cm3": 8.448, "structure_before_relaxing": {"cell_angstrom": [[0.0, 5.2609, 9.1121], [4.367, 0.0, 9.1121], [4.367, 5.2609, 0.0]], "symbols": ["In", "In", "In", "Ni", "Ni", "Ag", "In", "In", "In", "Ni", "Ni", "Ni", "In", "In", "In", "Ni", "Ni", "Ni", "In", "In", "In", "Ni", "Ni", "Ni"], "fractional_positions": [[0.66667, 0.16667, 0.33333], [0.83333, 0.83333, 0.66667], [0.25, 0.75, 0.25], [0.25, 0.5, 0.5], [0.0, 0.75, 0.25], [0.0, -0.0, 0.0], [0.16667, 0.66667, 0.83333], [0.33333, 0.33333, 0.16667], [0.75, 0.25, 0.75], [0.75, 0.0, -0.0], [0.5, 0.25, 0.75], [0.5, 0.5, 0.5], [0.66667, 0.66667, 0.83333], [0.83333, 0.33333, 0.16667], [0.25, 0.25, 0.75], [0.25, 0.0, -0.0], [0.0, 0.25, 0.75], [0.0, 0.5, 0.5], [0.16667, 0.16667, 0.33333], [0.33333, 0.83333, 0.66667], [0.75, 0.75, 0.25], [0.75, 0.5, 0.5], [0.5, 0.75, 0.25], [0.5, 0.0, -0.0]]}, "structure_after_relaxing": {"cell_angstrom": [[0.0, 5.2976, 9.0528], [4.3674, -0.0, 9.0528], [4.3674, 5.2976, 0.0]], "symbols": ["In", "In", "In", "Ni", "Ni", "Ag", "In", "In", "In", "Ni", "Ni", "Ni", "In", "In", "In", "Ni", "Ni", "Ni", "In", "In", "In", "Ni", "Ni", "Ni"], "fractional_positions": [[0.65439, 0.16757, 0.34561], [0.83329, 0.83329, 0.66671], [0.2594, 0.7406, 0.2594], [0.24661, 0.49962, 0.50038], [0.00044, 0.74562, 0.25438], [-0.0, -0.0, 0.0], [0.16757, 0.65439, 0.83243], [0.33329, 0.33329, 0.16671], [0.7406, 0.2594, 0.7406], [0.74562, 0.00044, -0.00044], [0.49962, 0.24661, 0.75339], [0.5, 0.5, 0.5], [0.66671, 0.66671, 0.83329], [0.83243, 0.34561, 0.16757], [0.24955, 0.24955, 0.75045], [0.25438, -0.00044, 0.00044], [-0.00044, 0.25438, 0.74562], [0.0, 0.5, 0.5], [0.16671, 0.16671, 0.33329], [0.34561, 0.83243, 0.65439], [0.75045, 0.75045, 0.24955], [0.75339, 0.50038, 0.49962], [0.50038, 0.75339, 0.24661], [0.5, 0.0, -0.0]]}, "additives_sites": "One ordered arrangement, the lowest that the learned potential PET-MAD found on relaxing candidates. It also gave the starting volume.", "unused_percentage": "Where the design's additive is \"none\", nothing is added, and the percentage beside it has no effect.", "run_times": ["search of arrangements with the learned potential PET-MAD (24 atoms): 16 s on 16 vCPUs (Intel Xeon).", "r²SCAN relaxation of the cell, 2 runs (24 atoms): 208 to 522 s each on 16 vCPUs (AMD EPYC, Intel Xeon).", "r²SCAN bands in the DFT code (24 atoms): 109 s on 16 vCPUs (Intel Xeon)."]}